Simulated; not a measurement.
{"formula": "Ba6Sn2N", "space_group": "P2_1/c", "property": "refractive index and optical absorption", "method": {"name": "r²SCAN by independent particles, moved to HSE06's gap, without excitons, local fields, phonons or spin–orbit coupling", "program": "dft", "known_error": "We have no test on magnets, and in our tests on 54 other crystals with direct gaps over 1.2 eV, it missed the refractive index measured below the gap by 3% on average."}, "notes": ["In a magnet one shift for all transitions is crude, and those within an ion's own shell, which colour many such crystals, are missing.", "Spin–orbit coupling, which is left out, narrows the band gap by an estimated 0.06 eV, and may move the onsets by as much.", "The onsets share the error of HSE06's gap. We have no test on such magnets, and in our tests on 44 magnetic insulators of 3d metals HSE06 missed the measured gap by 0.7 eV on average.", "The remaining notes are on the crystal's structure and ground state.", "r²SCAN can choose the wrong magnetic order, or give one to a crystal that really has none."], "caution": "The crystal's structure or ground state is in some doubt; see the notes after the results.", "structure": {"cell": {"a": 7.964, "b": 7.929, "c": 13.79, "beta": 125.28}, "sites": [["Ba", "4e", 0.1751, 0.0053, 0.2371], ["Ba", "4e", 0.2401, 0.7339, 0.031], ["Ba", "4e", 0.2973, 0.211, 0.0332], ["Sn", "4e", 0.2554, 0.023, 0.7496], ["N", "2a", 0, 0, 0]], "relaxed_in": "r²SCAN", "starting_structure": "a calculated one from the Alexandria database"}, "values": {"refractive_index_at_long_wavelengths": 4.01, "electronic_permittivity": 16.1, "refractive_index_at_589_nm": 2.9, "refractive_index_at_589_nm_by_polarisation": {"at 5° from a": 2.94, "nearly perpendicular to the ab plane": 2.96, "along b": 2.81}, "birefringence_at_long_wavelengths": 0.05, "birefringence_at_589_nm": 0.15, "abbe_number": null, "onset_of_direct_absorption_at_1_per_μm_eV": 0.51, "onset_above_band_gap_eV": 0.09, "onset_of_direct_absorption_at_10_per_μm_eV": 1.07, "direct_absorption_at_589_nm_per_μm": 48, "efficiency_of_an_ideal_solar_cell_0.5_μm_thick_by_direct_absorption_percent": 10.6}, "ground_state": {"method": "r²SCAN", "program": "dft", "energy_above_hull_meV_per_atom": 0, "magnetic_order": "ferromagnetic", "kind_of_order_is_decided_in_this_method": false}, "notes_on_the_results": {"notes": ["Every transition is moved up by 0.10 eV, which makes the least direct gap 0.42 eV, as in HSE06. That is also its band gap.", "The transition across r²SCAN's least direct gap, at Γ, is weak: its Kane energy 2|p|²/m is 0.66 eV, as a mean over polarisations. That is summed over the 2 transitions within about 0.03 eV of the lowest. The first transition at that point whose mean Kane energy is 1 eV or more lies 0.08 eV higher.", "The polarisations' onsets lie close together: their spread, from where one reaches 1 per μm to where all do, is 0.02 eV.", "Up to 7 eV, the mean ε₂, smoothed by 0.1 eV, has peaks of 17 at 1.7 eV and 12 at 3.0 eV.", "Light of 589 nm lies above the direct gap, so the index there is the real part of a complex one, which we haven't tested and which can change fast with the wavelength. The mean index doesn't rise from 656 nm to 486, where it is 3.32 and 2.77, so it has no Abbe number.", "Sunlight (AM1.5G) offers 66.8 mA/cm² above the band gap of 0.42 eV, of which a film 500 nm thick on a mirror, with no reflection at its front, absorbs 66.0. With only the radiative loss of a perfect absorber with that gap, a film's efficiency would be 10.6%.", "The remaining notes are on the crystal's structure and ground state.", "The magnetic order is undecided, since a rougher run with opposed spins, which are slight within the atomic spheres, ended near or below parallel spins and wasn't followed up.", "In r²SCAN, a gap as narrow as this crystal's is often half the real one, or less."]}, "run_times": {"this_property": ["HSE06 single point with band energies (18 atoms, 12 k-points, bands at 7 k-points, spin-polarised): 49 s on 32 vCPUs (AMD EPYC).", "r²SCAN single point with independent-particle optics (18 atoms, 60 k-points, 30-point k-mesh for the optics, 273 bands, k·p interpolation between the k-points, spin-polarised): 1.9 min on 16 vCPUs (AMD EPYC).", "r²SCAN single point with independent-particle optics (18 atoms, 60 k-points, 1 k-point for the optics, 85 empty bands, spin-polarised): 89 s on 16 vCPUs (AMD EPYC).", "Together these used 81 vCPU-minutes."]}}